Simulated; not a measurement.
{"formula": "Hf4NbC4", "space_group": "I4/m", "property": "surface energy and work function", "of": {"face": "(1 1 0)", "terminations": ["HfC, with C at 0.99 Å beneath it as cut", "Nb, with HfC at 1.03 Å beneath it as cut"]}, "method": {"name": "r²SCAN on a slab", "program": "dft", "known_error": "In our r²SCAN tests, work functions were 0.2 eV too low on average and up to 0.7 (37 faces of 16 crystals), and five elements' mean surface energies within 21% of measurement; compounds' are untested."}, "notes": ["The surface stress is rough: in our test on one face of a metal, it went from 0.8 to 1.9 N/m with the mesh and the thickness.", "The cut breaks 25.3 Hf–Nb (3.16 to 3.32 Å), 16.8 Hf–Hf (3.21 to 3.37 Å), 8.4 Hf–C (2.27 Å) and 8.4 Nb–C (2.25 Å) bonds per nm², for the two new faces together.", "The slab's two sides differ, so its energy and stress are their means, and any pair of numbers is in the order of the terminations.", "The slab is bare and stoichiometric. A learned potential (PET-OMat) chose its cut and starting positions, from which r²SCAN relaxed it, with its middle held. A reconstruction may have been missed, and no other thickness was tried.", "The values leave out spin–orbit coupling."], "structure": {"cell": {"a": 7.261, "c": 4.625}, "sites": [["Hf", "8h", 0.1907, 0.3912, 0], ["Nb", "2a", 0, 0, 0], ["C", "8h", 0.0963, 0.7048, 0]], "relaxed_in": "r²SCAN", "starting_structure": "a calculated one from the Alexandria database", "slab": {"atoms": 27, "thickness_A": 15.4, "surface_cell": {"a": 4.63, "b": 5.63, "gamma": 65.8}}}, "values": {"mean_surface_energy_J_per_m2": 2.72, "work_function_eV": [3.47, 2.82], "mean_tensile_surface_stress_averaged_over_directions_N_per_m": 0.5, "outer_atoms_move_out_from_slab_middle_A": [{"C": -0.05, "Hf": -0.07}, {"Nb": -0.25}]}, "ground_state": {"method": "r²SCAN", "program": "dft", "energy_above_hull_meV_per_atom": 70, "magnetic_order": "none"}, "notes_on_the_results": {"notes": ["Another cut of this face gives 2.71 J/m²."]}, "run_times": {"this_property": ["The learned potential PET-OMat, first guess at the structure, which DFT may not use (9 atoms): 10 s on 4 vCPUs (AMD EPYC).", "The learned potential PET-OMat, screening and relaxations of candidate slabs, 3 runs (at most 112 atoms): from 39 s (1 face) to 3.2 min (14 faces) on 16 vCPUs (AMD EPYC), summing to 5.3 min.", "r²SCAN relaxation in a fixed cell (45 atoms, 25 k-points, cell with vacuum, 6 steps): 58 s on 4 vCPUs (AMD EPYC 9R45).", "r²SCAN relaxation in a fixed cell, 3 runs (cell with vacuum): from 65 s (27 atoms, 49 k-points, 6 steps) to 2.4 min (54 atoms, 35 k-points, 6 steps) on 16 vCPUs (Intel Xeon), summing to 4.7 min.", "r²SCAN single point, 2 runs: 2.4 min (45 atoms, 64 k-points, cell with vacuum) and 6.4 min (9 atoms, 1,856 k-points) on 4 vCPUs (Intel Xeon).", "r²SCAN single point, 6 runs: from 23 s (9 atoms, 1,872 k-points) to 3.0 min (54 atoms, 70 k-points, cell with vacuum) on 16 vCPUs, summing to 8.8 min.", "Together these used 5.7 vCPU-hours.", "These runs were for 4 cuts of its faces together."]}}